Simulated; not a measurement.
{"fragment": "CHCHCCCH", "formula": "C5H3", "covered_by": "Si*, 19 in the cell, or 16.2 a nm²", "face": "CoSi(100)", "about": "Part of a network of reactions for the thermal atomic layer deposition of CoSi on itself. The slab was cut from the crystal at rev-vdW-DF2's lattice (a = 4.419 Å), and is 7.5 Å thick, with its lowest 50% of atoms held and Co and Si outermost. In rev-vdW-DF2 it had the lowest surface energy, by only 1 to 3%, of 29 endings of 6 low-index faces that aren't polar, each in its smallest cell, at chemical potentials midway between those of the film's equilibria with its two neighbouring solids. In rev-vdW-DF2's tests of this slab with Cl, CO and an adatom, a finer k-mesh than the energies' moved an energy of adsorption by up to 0.008 eV (0.5%), a wider cell (where the site was the same) by 0.005 eV (0.3%), and more held layers by 0.01 eV (0.7%), where the percentages are of those energies' mean size. The clean slab has no moment in rev-vdW-DF2, but r²SCAN+rVV10 has a magnetic state that is 20 meV an atom lower, which isn't used.", "method": "Plane-wave PAW DFT in our DFT code. rev-vdW-DF2 made the structures and vibrations, from starts that learned potentials proposed, and r²SCAN+rVV10, optB88-vdW and RPBE are single points on those structures. optB88-vdW is close kin to rev-vdW-DF2, so their agreement shows little. RPBE has no dispersion, so it binds large fragments too weakly, to the slab and to each other. A star marks what is adsorbed. Energies are electronic, with no zero-point energy unless they say so. PET-MAD ran with D3 dispersion. The slab is Co48Si48, with its lowest 48 atoms held, in a cell of 1.17 nm² by 27.5 Å, with a dipole correction. Its k-mesh is 2×2 shifted for structures and 3×3 for energies, which are extrapolated from a Gaussian smearing of 0.2 eV. Each energy had a search for lower electronic states. rev-vdW-DF2's also tested for a magnet, and the other methods have spin only where it found one. In a bond or a structure the slab's atoms are marked (s) and the layer's (l), and z is from the slab's highest atom under the layer alone. Atoms count as bonded within 1.22 times the sum of their covalent radii plus 0.1 Å, and hollows of different stacking aren't told apart. Wavenumbers are with the slab held still, so by the reduced mass the stretch of a bond to one of its atoms is too low, by up to about half where that atom is much the lighter. The layer is held still too, so the stretch of a heavy atom's bond to one of its light atoms can be several times too low. The layer serves as the surface. Its atoms stay near their places in the lowest arrangement found in which all touch the slab, and none of the slab's moves by over about 1.8 Å. Each energy is taken against that layer alone. Whatever the equation names is added to the whole layer. Whether such a layer would form, or last at a process's temperature, isn't tested here.", "the_layer_alone_in_rev-vdW-DF2": {"copies_by_their_bonds": {"Si to 1 Co and 1 Si": 6, "Si to 2 Co and 2 Si": 3, "Si to 1 Co": 3, "Si to 1 Si": 3, "Si to 2 Co and 3 Si": 2, "Si to 1 Co and 2 Si": 1, "Si to 2 Co and 1 Si": 1}, "contacts_of_bonding_length_between_copies": {"Si–Si": 30}}, "known_errors": ["Against 9 binding energies of H, O and small molecules on Ru, Rh and Ir, derived from measurements, the mean absolute error was 0.33 eV (29% of the mean size) in rev-vdW-DF2, 0.49 (43%) in r²SCAN+rVV10, 0.33 (29%) in optB88-vdW and 0.29 (25%) in RPBE. In rev-vdW-DF2, all of them were too strong. RPBE's error is mostly that of NH₃ and two alkanes, which it binds too weakly or not at all. In rev-vdW-DF2, 7 differences between them of over 0.2 eV (0.61 on average) were 25% off, and 100% had the right sign. So rev-vdW-DF2 missed our pass mark (0.2 eV and 25%, with differences under 50% off and 85% right in sign). Trends between faces are barely tested. No measured case had a halogen, a precursor or a large ligand, or was on Mo or a compound.", "That check is of clean faces. Among spectators only two values were checked, water's binding among O on Ru and CO's barrier to burning among O on Rh (with 0.44 of a layer, against the measured 0.5), and the mean absolute error was 0.18 eV (20% of the mean size) in rev-vdW-DF2, 0.33 (37%) in r²SCAN+rVV10, 0.18 (21%) in optB88-vdW and 0.27 (30%) in RPBE. These are too few for a pass.", "A lower arrangement may exist. A fragment that is no step's reactant has seldom had such a start.", "Of 161 random states and tops on covered faces, a search twice as long from another seed found one lower by over 0.1 eV for 29 (18%), by 1.12 eV at most, and only a higher one for 25. It found one for 1 of the 2 that had none.", "In 14 random cases with no spin in the narrower cells, VASP's r²SCAN+rVV10 gave the saddles' heights over their two ends within 0.008 eV of this program's on average (1.0% of their mean size), and 0.04 eV at worst."], "search": "The learned potential PET-MAD relaxed 112 starts, and then 96 changes to the lowest. Another learned potential relaxed the lowest again, with more starts. DFT relaxed 5 of the proposed structures.", "reaction": "5 CH4(g) → CHCHCCCH* + 8.5 H2(g)", "its_energy_eV": {"covered": {"r²SCAN+rVV10": 6.87, "optB88-vdW": 5.86, "RPBE": 7.43, "signs": "agree"}, "clean": {"rev-vdW-DF2": 6.21, "r²SCAN+rVV10": 6.79, "optB88-vdW": 6.37, "RPBE": 7.86}}, "rise_from_the_clean_face_eV": {"optB88-vdW": -0.5, "RPBE": -0.43, "signs": "differ"}, "in_rev-vdW-DF2": {"bonded": "C to 1 Si (×3)", "bonded_on_the_clean_face": "C to 1 Co and 1 Si (×2); C to 1 Co and 2 Si; C to 2 Co and 1 Si; C to 1 Co", "bonds_to_the_slab_Å": {"C1–Si(l)": [1.9], "C4–Si(l)": [1.94], "C7–Si(l)": [1.86]}, "own_bonds_Å": {"C1–H2": 1.09, "C1–C3": 1.31, "C3–C4": 1.33, "C4–C5": 1.46, "C5–H6": 1.1, "C5–C7": 1.36, "C7–H8": 1.1}, "bader_charge_e": -2.01, "bader_charges_e": {"C1": -0.58, "H2": 0.08, "C3": -0.3, "C4": -0.53, "C5": 0.01, "H6": 0.04, "C7": -0.75, "H8": 0.03}, "work_function_eV": {"the_layer_alone": 4.51, "with_it": 4.44}, "structure_Å": "C1 0.00 0.00 4.39; H2 0.15 -0.91 4.98; C3 -0.99 0.84 4.51; C4 -1.88 1.75 4.13; C5 -1.96 3.07 4.75; H6 -1.67 3.06 5.81; C7 -2.28 4.28 4.23; H8 -2.21 5.13 4.92; Si(l) 0.83 0.31 2.71; Si(l) -2.63 1.17 2.44; Si(l) -2.64 4.81 2.48"}, "doubts": ["Some of these results are doubtful; see the notes after them."], "notes_on_the_results": {"doubts": ["CHCHCCCH* moves distant atoms of the slab or the layer by up to 1.2 Å, so its energy may include a change of the face itself.", "In rev-vdW-DF2 1 of 5 starts of CHCHCCCH* didn't stay as they were. The lowest of those moved an atom of the surface by 1.7 Å, 0.13 eV above the given state.", "The layer itself may not last. In rev-vdW-DF2 a structure of it in which a copy rose out of contact with the slab lay 0.44 eV lower, and was set aside."]}, "run_times": ["a search for a fragment's layers with the learned potential PET-MAD (120 atoms): 4,148 s on 16 vCPUs (AMD EPYC).", "anneals by molecular dynamics, and relaxations with a learned potential, and not DFT (115 atoms): 154 s on one shared H100.", "relaxations with a learned potential, and not DFT, 2 runs (115 to 123 atoms): 2 to 28 s each on one shared H100.", "rev-vdW-DF2 relaxation of a slab in our DFT code, 10 runs (115 to 123 atoms): 118 to 362 s each on 16 vCPUs (AMD EPYC, Intel Xeon).", "rev-vdW-DF2 single point on a slab in our DFT code, with a search for lower electronic states, 5 runs (115 to 123 atoms): 35 to 1,843 s each on 16 vCPUs (AMD EPYC, Intel Xeon).", "a search for a fragment's poses with the learned potential PET-MAD (123 atoms): 1,645 s on 16 vCPUs (Intel Xeon).", "r²SCAN+rVV10 single point on a slab in our DFT code, with a search for lower electronic states, 2 runs (115 to 123 atoms): 249 to 419 s each on 16 vCPUs (AMD EPYC, Intel Xeon).", "optB88-vdW single point on a slab in our DFT code, with a search for lower electronic states, 2 runs (115 to 123 atoms): 83 to 93 s each on 16 vCPUs (Intel Xeon).", "RPBE single point on a slab in our DFT code, with a search for lower electronic states, 2 runs (115 to 123 atoms): 56 to 81 s each on 16 vCPUs (AMD EPYC).", "rev-vdW-DF2 force constants of an adsorbate by finite differences in our DFT code, 2 runs (123 atoms): 695 to 1,311 s each on 16 vCPUs (Intel Xeon)."]}